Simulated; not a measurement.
{"formula": "SrSn2Sb2", "space_group": "R-3m", "property": "relaxed structure and formation energy", "method": {"name": "r²SCAN+rVV10", "program": "dft"}, "notes": ["A learned potential took the relaxation's first steps, and DFT finished it. No distortion of lower symmetry was looked for, except any that an order of spins or orbitals brings, so the crystal may be unstable against one.", "The values with spin–orbit coupling rest on a further run, with no atom moved. All the others leave it out.", "The hull is built from a list of measured and predicted phases of these elements, in the same method. Most of those were relaxed by a learned potential and then loosely by DFT, which in a few left the potential's cell as it was.", "The formation energy is relative to fcc Sr (ferromagnetic in r²SCAN+rVV10, unlike the real metal; the moments lower that metal by about 8 meV per Sr atom), grey Sn and rhombohedral Sb.", "Our list of phases has no other structure of this formula, so none was compared."], "caution": "Some of these results are doubtful; see the notes after them.", "values": {"formation_energy_eV_per_atom": -0.509, "energy_above_hull_meV_per_atom": 0, "cohesive_energy_eV_per_atom": 3.4, "band_gap_eV": 0.0, "states_at_fermi_level_per_eV_per_atom": 0.03, "unenhanced_sommerfeld_coefficient_mJ_per_K2_per_mol_of_atoms": 0.06, "density_g_per_cm3": 5.88, "volume_Å3_per_atom": 32.13, "magnetic_order": "none", "formation_energy_with_spin_orbit_eV_per_atom": -0.506, "band_gap_with_spin_orbit_eV": 0.0, "states_at_fermi_level_with_spin_orbit_per_eV_per_atom": 0.02, "dimensions_of_bonding": 3, "is_polar": false, "nearest_neighbours_Å": {"Sn–Sb": 2.96, "Sr–Sb": 3.34}, "neighbours": {"Sr": "6 Sb at 3.34 Å [octahedron, angles 84 to 96°]", "Sn": "3 Sb at 2.96 Å and 3 Sn at 3.34 Å", "Sb": "3 Sn at 2.96 Å and 3 Sr at 3.34 Å"}, "lowest_mixture_of_other_formulas": [{"formula": "SrSn3Sb4", "space_group": "Pnma", "share_of_atoms": 0.457, "formation_energy_eV_per_atom": -0.342, "structure_is_from": "the Materials Project"}, {"formula": "Sr5Sn2Sb6", "space_group": "Pbam", "share_of_atoms": 0.371, "formation_energy_eV_per_atom": -0.931, "structure_is_by_analogy": true}, {"formula": "Sn", "share_of_atoms": 0.171}], "energy_above_that_mixture_meV_per_atom": -7}, "structure": {"cell": {"a": 4.479, "c": 27.731}, "sites": [["Sr", "3a", 0, 0, 0], ["Sn", "6c", 0, 0, 0.2047], ["Sb", "6c", 0, 0, 0.4097]], "relaxed_in": "r²SCAN+rVV10", "before_relaxation": {"source": "a calculated one from the Alexandria database", "space_group": "R-3m", "cell": {"a": 4.532, "c": 28.066}, "sites": [["Sr", "3a", 0, 0, 0], ["Sn", "6c", 0, 0, 0.2053], ["Sb", "6c", 0, 0, 0.4091]]}}, "notes_on_the_results": {"notes": ["The states at the Fermi level are averaged over about 0.1 eV. Its bands overlap so little that this average may be what gives it most of them, so they and the Sommerfeld coefficient are only rough.", "The relaxed crystal is itself among the listed phases, one built by analogy with a form of SrSn₂As₂.", "No moments survive from a start with parallel spins.", "It has no gap, as the valence and conduction bands overlap, by at least 0.16 eV.", "With spin–orbit coupling it has no gap, as the valence and conduction bands overlap by at least 0.04 eV. Without it there is none, as they overlap by at least 0.16 eV. The two overlaps come from different k-points, so a change in them needn't all be the coupling's.", "Its bands, in r²SCAN+rVV10, touch or overlap only slightly, and that functional can close a real gap."], "on_the_method": {"known_error": "On compounds with a large volume per atom in our tests, it missed measured formation enthalpies by 0.06 eV per atom and volumes by 1.7% on average. Its competing phases and elements may have used any of our builds. Put on one zero, their energies agreed within 0.13 meV per atom in nine of ten, but about one magnetic run in fifty ended in another state."}}, "run_times": {"relaxation_and_ground_state": ["The learned potential PET-MAD, first guess at the structure, which DFT may not use (5 atoms): 11 s on 4 vCPUs (AMD EPYC).", "r²SCAN+rVV10 single point, 3 runs (5 atoms): from 6 s (50 k-points, spin-polarised) to 9 s (256 k-points, spin-polarised, light settings) on 4 vCPUs (AMD EPYC), summing to 23 s.", "r²SCAN+rVV10 relaxation, 2 runs (5 atoms, 5 steps): 6 s (338 k-points) and 9 s (722 k-points) on 16 vCPUs (AMD EPYC).", "r²SCAN+rVV10 single point with band energies, 2 runs (5 atoms, 338 k-points): 7 s (bands at 156 k-points) and 14 s (bands at 583 k-points) on 16 vCPUs (AMD EPYC).", "r²SCAN+rVV10 single point with band energies, 2 runs (5 atoms, 338 k-points): 9 s (bands at 32 k-points) and 12 s (bands at 24 k-points) on 4 vCPUs (AMD EPYC).", "r²SCAN+rVV10 single point with density of states (5 atoms, 196 k-points, 1,568-point k-mesh for the density of states): 14 s on 4 vCPUs (AMD EPYC).", "r²SCAN+rVV10+SOC single point with density of states (5 atoms, 196 k-points, 1,568-point k-mesh for the density of states): 22 s on 16 vCPUs (AMD EPYC).", "r²SCAN+rVV10+SOC single point with band energies (5 atoms, 196 k-points, bands at 9 k-points): 8 s on 16 vCPUs (AMD EPYC).", "Together these used 22 vCPU-minutes."]}}